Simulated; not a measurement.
{"formula": "Sr2Pt4Si2As", "space_group": "I-4m2", "property": "orbital make-up of the electronic states", "method": {"name": "r²SCAN, with Löwdin's projections of the states", "program": "our DFT code", "known_error": "In our tests on 61 crystals, our DFT code and VASP agreed within 0.05 eV on a centre and 1 point on a share nine times in ten, but another choice of orbitals often changes a share by 10 to 60% of itself, and typically moves a centre by 0.1 eV, or by 0.3 for an early metal's d and 0.7 for a metal's p."}, "notes": ["Our DFT code projects the states on free atoms' orbitals, made orthogonal by Löwdin's method, and our own script averages over energy, so counts and shares are approximate.", "A shell's centre is the mean energy of the middle 80% of its filled states, over all its element's atoms, and its marks are the means around their 10% and 90% points. Its count includes its share of the bonds, so a formally empty shell has one too.", "Energies are from the Fermi level, and states are counted down to −12 eV, or −17 for Si 3p, As 4s and As 4p. A shell may have gaps between its marks, so its centre is a mean and needn't be a level. Weight in a distant band can pull a mark far out, and the centre too.", "Densities of states are of both spins, and are converged to about 5%, except beside narrow peaks and in dips. Those at the Fermi level are averaged over about 0.1 eV, so beside a steep edge they take in its tail.", "The rest of the states lies in shells that aren't named, such as most elements' outer s, or in no orbital, as between the atoms. Most metals' empty p shells aren't projected on, so their neighbours' counts and shares take in part of that weight.", "The empty d shell of Sr is projected on for the shares, and not for the counts.", "The d shell of Sr is wide enough to take in part of the neighbours' states, so its weight at the Fermi level can be too high.", "These states are calculated without spin–orbit coupling, which would split Pt 5d."], "values": {"filled_shells": {"Pt 5d": {"electrons_per_atom": 9.1, "centre_eV": -3.52, "lower_mark_eV": -5.5, "upper_mark_eV": -1.9}, "Si 3p": {"electrons_per_atom": 3.0, "centre_eV": -3.77, "lower_mark_eV": -6.8, "upper_mark_eV": -0.5}, "As 4s": {"electrons_per_atom": 1.7, "centre_eV": -11.54, "lower_mark_eV": -12.2, "upper_mark_eV": -5.2}, "As 4p": {"electrons_per_atom": 3.9, "centre_eV": -3.64, "lower_mark_eV": -5.8, "upper_mark_eV": -0.5}}, "states_at_the_fermi_level_per_eV_per_atom": 0.33, "mean_states_per_eV_per_atom_in_ranges_from_the_fermi_level": {"−1.5 to 0 eV": 0.42, "−0.3 to 0 eV": 0.3, "0 to 0.3 eV": 0.5, "0 to 1.5 eV": 0.32}, "shares_at_the_fermi_level_percent": {"Pt 5d": 43, "Si 3p": 24, "As 4p": 11, "Sr 4d": 11, "the rest": 11}, "states_at_the_fermi_level_per_eV_per_atom_of_its_element": {"Sr 4d": 0.16, "Pt 5d": 0.32, "Si 3p": 0.36, "As 4s": 0.011, "As 4p": 0.33}}, "structure": {"cell": {"a": 4.224, "c": 20.053}, "sites": [["Sr", "4e", 0, 0, 0.1314], ["Pt", "4e", 0, 0, 0.3143], ["Pt", "4f", 0, 0.5, 0.5031], ["Si", "4e", 0, 0, 0.4298], ["As", "2c", 0, 0.5, 0.25]], "relaxed_in": "r²SCAN", "starting_structure": "a calculated one, made by putting other elements into a structure from the Materials Project or the Crystallography Open Database and relaxing it with the learned potential PET-OMat"}, "ground_state": {"method": "r²SCAN", "program": "our DFT code", "energy_above_hull_meV_per_atom": 60, "magnetic_order": "none"}, "notes_on_the_results": {"notes": ["Within 1.5 eV of the Fermi level the density of states, per eV and atom and averaged over about 0.1 eV, is highest (0.66) at −0.40 eV. It stays above half of that from −1.03 to −0.18 eV. Within 1.5 eV of the Fermi level it is lowest (0.24) at +0.75 eV."]}, "run_times": {"this_property": ["Our DFT code, r²SCAN single point with density of states, 2 runs (9 atoms, 9×9×9 k-mesh, 16×16×16 k-mesh for the density of states): 50 to 57 s each on 16 vCPUs (AMD EPYC).", "Of these, the runs added for the analysis of the shells (methods run: r²SCAN) used 15 vCPU-minutes.", "Of these, the runs added for the analysis of the Fermi level (methods run: r²SCAN) used 13 vCPU-minutes.", "A calculation may also rest on runs that weren't added for it."]}}